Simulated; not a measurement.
{"material": "amorphous SiO₂/largely crystalline HfO₂ with an oxide layer of 75% Ce and 25% Ta", "family": "dipole layers between amorphous silica and largely crystalline hafnia", "design": {"dopant": "Ce", "codopant": "Ta", "share": 25}, "added_cations_1e14_per_cm2": {"Ce": 5.44, "Ta": 1.81}, "method": "Learned potentials made this structure. NEP89 quenched the two films, and PET-MAD relaxed them, and then, with every mass set to 25 u, melted the middle of the stack at 5000 K, held it at 3200 K for 4.5 ps, cooled it to 1400 K in 9 ps and then to 100 K, and relaxed it. r²SCAN at 500 eV (PAW, Γ point, dipole correction) then relaxed it for up to 12 steps, towards 0.12 eV/Å. Atoms tagged 0 stayed where the potentials put them, and those tagged 2 moved as one body. The undoped stacks' and crystalline oxides' values were calculated beforehand in the DFT code, with the same PAW files. A threshold shift is the vacuum step of a blank, which is the same stack with a layer of HfO₂, less this stack's.", "check_against_measurements": "This method missed its check: for six elements, differences between mean shifts were 0.32 V off, where 0.25 was allowed and predicting no change gives 0.44. That supports a large change's direction, and not its size. The other quantities are unchecked. No measured shift was compared for Ce.", "limits": "There is no silicon channel, gate metal or fixed charge, and the layer was put at the interface by hand. The potentials have no explicit long-range electrostatics. PET-MAD's energies favour large dipoles more than r²SCAN's do, so it probably exaggerates differences between layers. The slab's free faces can set its gap. The melt's height is fixed by an assumed volume for each oxide, which the added thickness mostly repeats.", "note": "This is one small glass. Its step scatters from glass to glass by 0.6 to 1.2 V, depending on the layer, so only the mean of many is a prediction. A state's shares are as the DFT code divides it among the atoms, and another division would give other shares.", "zero_of_the_shifts": "The blank only adds HfO₂ to HfO₂, which should shift nothing, yet its vacuum step lies 0.26 ± 0.05 V from that of the stack with no layer, for an unknown cause. So the zero of these shifts is unsure by about that much, and those from the blank were mostly more negative than the measured ones.", "threshold_shift_of_all_cells_V": {"mean": -0.373, "standard_error": 0.055, "cells": 120, "mean_from_the_stack_with_no_layer": -0.098}, "r2SCAN": {"vacuum_step_hafnia_less_silica_eV": -1.345, "slab_gap_eV": 1.692, "highest_filled_state_shares": {"O": 0.92, "Si": 0.03, "Hf": 0.0, "Ta": 0.0, "Ce": 0.05}, "lowest_empty_state_shares": {"O": 0.04, "Si": 0.0, "Hf": 0.0, "Ta": 0.0, "Ce": 0.96}, "threshold_shift_V": 0.611, "largest_force_left_eV_per_angstrom": 0.119, "dopants": {"Ce": {"effective_coordination_number": 4.84, "oxygen_bond_angstrom": 2.229, "share_of_its_oxygens_on_Si": 0.4, "share_of_its_oxygens_on_Hf": 0.48}, "Ta": {"effective_coordination_number": 4.71, "oxygen_bond_angstrom": 1.919, "share_of_its_oxygens_on_Si": 0.1, "share_of_its_oxygens_on_Hf": 0.7}}, "Si_O_Si_bridges": 41, "oxygens_on_one_Si": 14, "O_O_bonds": 0}, "structure_from_the_learned_potentials": {"cell_angstrom": [10.5, 10.5, 30.0], "elements": "O O Si O O O O O O O Si O O O Si Si O O Si Si O O Si Si O O Si O Si Si O Si Si Si Si Si O Si Si O Si O Si O O O O O Si O O O O O O Si O O O O O O O Si O O Si O O O O O O Hf Hf Hf O O O Hf O O O O O Hf O O O Hf Hf Hf O O O Hf O O O O O Hf O O O O O O O Hf O O O O Hf O Hf O O Hf Hf O O O Hf O O O O O Hf O Hf Hf Hf Hf O Hf O O O Hf O Hf O O Ta O O Ce O O O O O Ce O Ce O Ce O O Ce O O O O Ta Ce", "tags": "1010001011010010111101101000001110001111111110101111000010000010000101112211222121112211111212222121121221212212111112122111222222211112111222211111111111111111111111111", "positions_angstrom": [[8.583, 8.808, 10.286], [10.096, 2.97, 6.301], [1.204, 9.817, 11.403], [10.276, 7.886, 8.424], [8.275, 9.634, 7.781], [0.673, 5.413, 7.543], [8.272, 4.867, 10.606], [6.567, 9.819, 5.636], [1.18, 6.284, 9.936], [2.708, 10.04, 11.888], [7.968, 6.648, 6.65], [5.011, 5.744, 13.522], [10.433, 0.871, 7.846], [6.603, 4.826, 8.642], [1.335, 7.228, 12.957], [10.237, 1.318, 6.291], [4.325, 7.76, 12.113], [9.58, 2.378, 13.395], [9.392, 1.334, 12.166], [1.574, 5.077, 10.898], [8.426, 7.992, 5.794], [3.66, 1.981, 11.352], [5.641, 4.375, 12.955], [3.906, 7.888, 8.2], [1.933, 5.812, 12.296], [9.047, 0.356, 5.667], [1.273, 0.52, 8.677], [5.052, 3.951, 6.821], [8.095, 9.594, 6.168], [8.754, 8.41, 8.733], [5.853, 4.348, 11.331], [5.305, 7.971, 10.882], [3.158, 2.613, 9.964], [2.573, 0.771, 6.137], [4.541, 2.48, 7.272], [5.128, 10.182, 6.301], [0.794, 8.326, 11.883], [0.976, 2.181, 17.15], [7.883, 9.17, 11.738], [8.222, 8.097, 12.887], [6.726, 5.202, 10.239], [6.261, 9.209, 11.408], [3.36, 2.293, 12.919], [2.731, 4.166, 10.243], [1.916, 5.209, 15.218], [2.347, 10.496, 7.572], [7.031, 4.093, 13.778], [4.578, 6.407, 8.051], [9.386, 3.728, 10.308], [0.203, 4.215, 11.174], [6.287, 6.741, 10.489], [9.046, 2.249, 10.842], [7.896, 7.128, 8.219], [5.435, 1.147, 6.983], [3.135, 2.264, 6.475], [9.962, 4.317, 7.263], [8.234, 0.19, 12.223], [4.354, 2.448, 8.878], [2.32, 7.533, 7.962], [6.473, 6.124, 6.293], [8.878, 5.3, 6.54], [1.109, 0.936, 5.456], [4.336, 8.418, 9.656], [0.96, 6.769, 8.437], [9.624, 3.639, 8.71], [4.681, 8.892, 7.187], [5.628, 5.337, 7.444], [1.832, 1.868, 9.396], [3.78, 10.468, 5.377], [0.007, 6.652, 13.664], [1.841, 1.875, 18.543], [1.06, 9.889, 9.785], [5.674, 5.676, 22.612], [6.929, 2.174, 24.194], [0.848, 2.207, 20.519], [5.676, 2.09, 20.377], [8.397, 5.678, 22.799], [5.675, 2.175, 22.611], [5.637, 0.425, 24.568], [8.534, 0.661, 19.493], [5.635, 7.431, 24.568], [1.843, 0.434, 20.629], [9.809, 3.994, 20.835], [4.741, 9.138, 18.763], [0.382, 3.927, 24.56], [9.513, 7.426, 23.086], [4.773, 6.144, 18.75], [9.855, 5.785, 18.826], [1.899, 3.857, 20.737], [9.588, 9.65, 16.925], [8.89, 3.837, 18.781], [6.931, 9.173, 24.194], [7.502, 5.35, 19.564], [3.149, 2.177, 22.808], [5.677, 9.172, 22.61], [9.511, 3.926, 23.086], [0.383, 0.426, 24.561], [9.684, 7.5, 20.891], [8.399, 9.176, 22.8], [4.941, 3.92, 20.883], [5.307, 4.427, 15.991], [4.261, 7.429, 23.098], [3.552, 0.268, 16.936], [8.078, 7.425, 24.616], [2.823, 3.927, 24.62], [1.929, 5.715, 18.761], [5.635, 3.929, 24.569], [9.893, 2.083, 19.077], [8.076, 3.926, 24.612], [1.674, 9.175, 24.193], [2.105, 2.544, 16.029], [0.381, 7.426, 24.561], [3.55, 1.057, 13.955], [7.862, 7.957, 17.966], [5.659, 5.755, 20.402], [4.713, 1.838, 18.683], [3.247, 0.342, 18.958], [0.425, 5.67, 22.604], [7.929, 0.155, 17.65], [1.675, 5.674, 24.192], [6.93, 5.676, 24.193], [2.081, 9.132, 18.852], [4.424, 0.383, 20.893], [7.476, 2.534, 19.621], [9.512, 0.427, 23.087], [3.147, 9.179, 22.808], [2.822, 0.427, 24.623], [3.147, 5.678, 22.806], [0.422, 2.174, 22.606], [8.078, 0.425, 24.615], [4.263, 0.427, 23.099], [6.913, 0.198, 20.522], [8.829, 7.36, 14.676], [0.737, 9.189, 20.457], [5.646, 9.147, 20.542], [4.263, 3.929, 23.096], [2.856, 7.143, 16.914], [3.172, 7.35, 18.987], [4.41, 7.439, 20.953], [0.424, 9.172, 22.606], [8.395, 2.176, 22.799], [1.676, 2.176, 24.192], [2.821, 7.427, 24.621], [0.836, 5.5, 20.5], [9.188, 5.222, 15.186], [10.239, 7.805, 16.236], [8.436, 7.073, 19.449], [0.158, 0.815, 16.705], [1.948, 3.05, 13.069], [4.05, 9.437, 13.389], [9.811, 0.392, 21.045], [5.89, 0.723, 15.656], [0.267, 0.489, 11.996], [0.11, 3.61, 17.282], [4.924, 8.454, 15.142], [4.222, 2.01, 16.147], [6.959, 7.575, 20.579], [0.849, 5.937, 16.873], [9.814, 9.396, 18.975], [3.984, 6.348, 15.27], [8.23, 9.198, 15.47], [2.45, 7.834, 13.964], [0.32, 4.073, 13.95], [7.064, 6.614, 15.529], [1.751, 7.373, 20.632], [7.808, 3.864, 17.113], [4.602, 3.22, 13.415], [7.147, 4.74, 15.598], [6.231, 9.472, 16.609]]}, "structure_after_r2SCAN": {"cell_angstrom": [10.5, 10.5, 30.0], "elements": "O O Si O O O O O O O Si O O O Si Si O O Si Si O O Si Si O O Si O Si Si O Si Si Si Si Si O Si Si O Si O Si O O O O O Si O O O O O O Si O O O O O O O Si O O Si O O O O O O Hf Hf Hf O O O Hf O O O O O Hf O O O Hf Hf Hf O O O Hf O O O O O Hf O O O O O O O Hf O O O O Hf O Hf O O Hf Hf O O O Hf O O O O O Hf O Hf Hf Hf Hf O Hf O O O Hf O Hf O O Ta O O Ce O O O O O Ce O Ce O Ce O O Ce O O O O Ta Ce", "tags": "1010001011010010111101101000001110001111111110101111000010000010000101112211222121112211111212222121121221212212111112122111222222211112111222211111111111111111111111111", "positions_angstrom": [[8.575, 8.786, 10.286], [10.096, 2.97, 6.301], [1.179, 9.74, 11.384], [10.276, 7.886, 8.424], [8.275, 9.634, 7.781], [0.673, 5.413, 7.543], [8.231, 4.772, 10.641], [6.567, 9.819, 5.636], [1.176, 6.24, 9.927], [2.684, 9.944, 11.87], [7.968, 6.648, 6.65], [4.975, 5.6, 13.444], [10.433, 0.871, 7.846], [6.603, 4.826, 8.642], [1.252, 7.137, 12.947], [10.237, 1.318, 6.291], [4.284, 7.677, 12.128], [9.533, 2.269, 13.383], [9.365, 1.243, 12.137], [1.552, 5.025, 10.883], [8.426, 7.992, 5.794], [3.641, 1.862, 11.303], [5.582, 4.219, 12.885], [3.906, 7.888, 8.2], [1.89, 5.743, 12.294], [9.047, 0.356, 5.667], [1.273, 0.52, 8.677], [5.052, 3.951, 6.821], [8.095, 9.594, 6.168], [8.754, 8.41, 8.733], [5.793, 4.212, 11.264], [5.272, 7.901, 10.903], [3.154, 2.577, 9.951], [2.573, 0.771, 6.137], [4.541, 2.48, 7.272], [5.128, 10.182, 6.301], [0.746, 8.253, 11.878], [0.826, 2.005, 17.091], [7.847, 9.102, 11.728], [8.172, 7.995, 12.851], [6.694, 5.13, 10.246], [6.232, 9.134, 11.413], [3.295, 2.171, 12.855], [2.739, 4.126, 10.272], [1.826, 5.02, 15.166], [2.347, 10.496, 7.572], [6.972, 3.903, 13.694], [4.578, 6.407, 8.051], [9.363, 3.663, 10.299], [0.182, 4.16, 11.157], [6.252, 6.66, 10.536], [9.05, 2.168, 10.813], [7.896, 7.128, 8.219], [5.435, 1.147, 6.983], [3.135, 2.264, 6.475], [9.962, 4.317, 7.263], [8.2, 0.113, 12.227], [4.354, 2.448, 8.878], [2.32, 7.533, 7.962], [6.473, 6.124, 6.293], [8.878, 5.3, 6.54], [1.109, 0.936, 5.456], [4.332, 8.382, 9.67], [0.96, 6.769, 8.437], [9.624, 3.639, 8.71], [4.681, 8.892, 7.187], [5.628, 5.337, 7.444], [1.81, 1.874, 9.383], [3.78, 10.468, 5.377], [-0.07, 6.533, 13.645], [1.717, 1.687, 18.462], [1.054, 9.869, 9.77], [5.528, 5.466, 22.55], [6.783, 1.964, 24.132], [0.701, 2.009, 20.459], [5.537, 1.876, 20.314], [8.251, 5.468, 22.737], [5.528, 1.965, 22.55], [5.491, 0.216, 24.506], [8.395, 0.473, 19.437], [5.489, 7.221, 24.506], [1.699, 0.237, 20.557], [9.65, 3.806, 20.768], [4.594, 8.925, 18.708], [0.236, 3.717, 24.498], [9.367, 7.217, 23.025], [4.643, 5.926, 18.69], [9.712, 5.613, 18.744], [1.731, 3.668, 20.677], [9.426, 9.47, 16.867], [8.744, 3.648, 18.729], [6.785, 8.963, 24.132], [7.371, 5.17, 19.494], [3.003, 1.967, 22.746], [5.531, 8.962, 22.548], [9.365, 3.717, 23.024], [0.237, 0.216, 24.499], [9.546, 7.288, 20.825], [8.253, 8.966, 22.738], [4.815, 3.708, 20.809], [5.219, 4.235, 15.889], [4.115, 7.219, 23.036], [3.416, 0.068, 16.868], [7.932, 7.215, 24.555], [2.677, 3.717, 24.558], [1.786, 5.52, 18.722], [5.489, 3.719, 24.507], [9.754, 1.89, 19.019], [7.93, 3.717, 24.55], [1.528, 8.966, 24.131], [1.916, 2.354, 15.927], [0.235, 7.216, 24.499], [3.421, 0.956, 13.918], [7.691, 7.789, 17.895], [5.533, 5.545, 20.337], [4.592, 1.605, 18.613], [3.099, 0.134, 18.896], [0.279, 5.461, 22.542], [7.773, -0.03, 17.599], [1.529, 5.464, 24.13], [6.784, 5.467, 24.131], [1.938, 8.919, 18.793], [4.274, 0.171, 20.829], [7.333, 2.336, 19.562], [9.366, 0.218, 23.026], [3.0, 8.969, 22.746], [2.676, 0.217, 24.561], [3.001, 5.468, 22.744], [0.276, 1.965, 22.544], [7.932, 0.215, 24.553], [4.117, 0.218, 23.037], [6.767, -0.014, 20.435], [8.712, 7.199, 14.63], [0.596, 8.99, 20.399], [5.496, 8.943, 20.491], [4.117, 3.719, 23.034], [2.72, 6.911, 16.868], [3.041, 7.143, 18.955], [4.27, 7.229, 20.886], [0.278, 8.962, 22.544], [8.249, 1.966, 22.737], [1.53, 1.966, 24.13], [2.675, 7.217, 24.559], [0.669, 5.315, 20.446], [9.121, 5.04, 15.128], [10.098, 7.629, 16.202], [8.293, 6.901, 19.369], [-0.015, 0.649, 16.669], [1.897, 2.95, 12.966], [3.934, 9.311, 13.439], [9.669, 0.182, 20.977], [5.699, 0.516, 15.546], [0.239, 0.399, 11.995], [-0.005, 3.448, 17.259], [4.821, 8.22, 15.165], [4.058, 1.85, 16.096], [6.822, 7.384, 20.508], [0.732, 5.758, 16.836], [9.664, 9.182, 18.91], [3.898, 6.135, 15.203], [8.074, 9.004, 15.429], [2.351, 7.72, 13.982], [0.272, 3.968, 13.855], [6.969, 6.408, 15.463], [1.615, 7.178, 20.592], [7.698, 3.661, 17.04], [4.538, 3.081, 13.367], [7.074, 4.544, 15.516], [6.074, 9.309, 16.589]]}, "run_times": ["melt and quench of 2 cells with the learned potential PET-MAD, 64 runs (169 atoms): 2,068 to 5,326 s each on 4 vCPUs (AMD EPYC, Intel Xeon).", "r²SCAN relaxation, 127 runs (169 atoms): 461 to 5,617 s each on 16 vCPUs (AMD EPYC, Intel Xeon).", "HSE06 single point, 4 runs (169 atoms): 771 to 1,297 s each on 16 vCPUs (AMD EPYC, Intel Xeon)."]}